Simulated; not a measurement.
{"series": "HF splitting across the bonds of amorphous SiOₓ with x = 1.75", "what_changes": "the bond", "about": "These values are gathered from the members' own records, and the series may have further members that aren't given here. A pair of members is compared in the methods that have both. The methods disagree on it if two put it in opposite orders, each by more than any stated margin, and it's otherwise too close to tell if one is within that margin. Signs are counted likewise. A percentage is null where the mean size is within the margin. Agreement between methods doesn't show that they're right.", "quantities": [{"quantity": "the lowest top over the free gas, in eV", "methods_and_checks": ["Plane-wave PAW DFT in VASP 6.6.1, at Γ, in periodic amorphous cells with no surface, which a learned potential quenched or annealed and DFT relaxed. The learned potential PET-MAD searched the bonds, and r²SCAN+rVV10 repeated a few. The other methods are single points at its structures. A molecule H–Y splits across a bond M–X, to give M–Y and X–H. It reacts, with no second one to help it, and energies have no zero-point term. A top is a path's highest saddle, and its barrier counts from the lowest minimum found before it, inside the film. A lowest value is among the few bonds that DFT repeated, and a typical one is a mean over about three near the potential's median. Energies over the free gas include the strain of making room in a cell of fixed volume, which a surface would spare, and which can outweigh the bonds' own energies in a dense film or for a large molecule. At a metal, Y usually ends among several cations, of which M is only one and needn't be the nearest, so a film's different bonds can give much the same products. In a silicate X may have no second Si, so that the reaction there cuts no bridge between two Si. These reactions missed our thin check against measurements: the lowest energies of reaction were about 1.1 eV (530%) too low, the measured ones lay between our lowest and typical ones, and one of three orders was wrong. In small molecules all four functionals put such tops about 0.2 eV (15%) under CCSD(T)'s, so their agreement doesn't bound the error. A typical value is also unsure by about 0.2 eV (11 to 27%), from the choice of bonds. In films with a metal, a harder search moved values by up to 0.4 eV (about half their size), and a large molecule's typical ones by far more."], "members": [{"member": "Si–O", "r²SCAN+rVV10": 0.16, "r²SCAN": 0.3, "rev-vdW-DF2": 0.21, "PBE0-D3(BJ)": 0.31}, {"member": "Si–Si", "note": "The path's stretches weren't all joined by saddles' own descents, so it may have a further hump.", "r²SCAN+rVV10": 0.98, "r²SCAN": 1.13, "rev-vdW-DF2": 1.1, "PBE0-D3(BJ)": 1.32}], "agreement": {"margin": 0.1, "all methods": {"on_each_member's_sign": {"agree": 2, "disagree": 0}, "on_each_pair's_order": {"agree": 1, "disagree": 0}}, "r²SCAN against r²SCAN+rVV10": {"on_each_member's_sign": {"agree": 2, "disagree": 0}, "on_each_pair's_order": {"agree": 1, "disagree": 0}, "mean_difference": 0.145, "mean_absolute_difference_as_percent_of_the_mean_size": 25.4, "mean_absolute_difference_in_changes_between_members_as_percent_of_their_mean_size": 1.2}, "rev-vdW-DF2 against r²SCAN+rVV10": {"on_each_member's_sign": {"agree": 2, "disagree": 0}, "on_each_pair's_order": {"agree": 1, "disagree": 0}, "mean_difference": 0.085, "mean_absolute_difference_as_percent_of_the_mean_size": 14.9, "mean_absolute_difference_in_changes_between_members_as_percent_of_their_mean_size": 8.5}, "PBE0-D3(BJ) against r²SCAN+rVV10": {"on_each_member's_sign": {"agree": 2, "disagree": 0}, "on_each_pair's_order": {"agree": 1, "disagree": 0}, "mean_difference": 0.245, "mean_absolute_difference_as_percent_of_the_mean_size": 43.0, "mean_absolute_difference_in_changes_between_members_as_percent_of_their_mean_size": 23.2}}}, {"quantity": "the barrier at the bond with the lowest top, in eV", "methods_and_checks": ["Plane-wave PAW DFT in VASP 6.6.1, at Γ, in periodic amorphous cells with no surface, which a learned potential quenched or annealed and DFT relaxed. The learned potential PET-MAD searched the bonds, and r²SCAN+rVV10 repeated a few. The other methods are single points at its structures. A molecule H–Y splits across a bond M–X, to give M–Y and X–H. It reacts, with no second one to help it, and energies have no zero-point term. A top is a path's highest saddle, and its barrier counts from the lowest minimum found before it, inside the film. A lowest value is among the few bonds that DFT repeated, and a typical one is a mean over about three near the potential's median. Energies over the free gas include the strain of making room in a cell of fixed volume, which a surface would spare, and which can outweigh the bonds' own energies in a dense film or for a large molecule. At a metal, Y usually ends among several cations, of which M is only one and needn't be the nearest, so a film's different bonds can give much the same products. In a silicate X may have no second Si, so that the reaction there cuts no bridge between two Si. These reactions missed our thin check against measurements: the lowest energies of reaction were about 1.1 eV (530%) too low, the measured ones lay between our lowest and typical ones, and one of three orders was wrong. In small molecules all four functionals put such tops about 0.2 eV (15%) under CCSD(T)'s, so their agreement doesn't bound the error. A typical value is also unsure by about 0.2 eV (11 to 27%), from the choice of bonds. In films with a metal, a harder search moved values by up to 0.4 eV (about half their size), and a large molecule's typical ones by far more."], "members": [{"member": "Si–O", "r²SCAN+rVV10": 0.69, "r²SCAN": 0.68, "rev-vdW-DF2": 0.6, "PBE0-D3(BJ)": 0.69}, {"member": "Si–Si", "note": "The path's stretches weren't all joined by saddles' own descents, so it may have a further hump.", "r²SCAN+rVV10": 1.51, "r²SCAN": 1.51, "rev-vdW-DF2": 1.5, "PBE0-D3(BJ)": 1.69}], "agreement": {"margin": 0.1, "all methods": {"on_each_member's_sign": {"agree": 2, "disagree": 0}, "on_each_pair's_order": {"agree": 1, "disagree": 0}}, "r²SCAN against r²SCAN+rVV10": {"on_each_member's_sign": {"agree": 2, "disagree": 0}, "on_each_pair's_order": {"agree": 1, "disagree": 0}, "mean_difference": -0.005, "mean_absolute_difference_as_percent_of_the_mean_size": 0.5, "mean_absolute_difference_in_changes_between_members_as_percent_of_their_mean_size": 1.2}, "rev-vdW-DF2 against r²SCAN+rVV10": {"on_each_member's_sign": {"agree": 2, "disagree": 0}, "on_each_pair's_order": {"agree": 1, "disagree": 0}, "mean_difference": -0.05, "mean_absolute_difference_as_percent_of_the_mean_size": 4.5, "mean_absolute_difference_in_changes_between_members_as_percent_of_their_mean_size": 9.8}, "PBE0-D3(BJ) against r²SCAN+rVV10": {"on_each_member's_sign": {"agree": 2, "disagree": 0}, "on_each_pair's_order": {"agree": 1, "disagree": 0}, "mean_difference": 0.09, "mean_absolute_difference_as_percent_of_the_mean_size": 8.2, "mean_absolute_difference_in_changes_between_members_as_percent_of_their_mean_size": 22.0}}}, {"quantity": "the lowest energy of reaction, in eV", "methods_and_checks": ["Plane-wave PAW DFT in VASP 6.6.1, at Γ, in periodic amorphous cells with no surface, which a learned potential quenched or annealed and DFT relaxed. The learned potential PET-MAD searched the bonds, and r²SCAN+rVV10 repeated a few. The other methods are single points at its structures. A molecule H–Y splits across a bond M–X, to give M–Y and X–H. It reacts, with no second one to help it, and energies have no zero-point term. A top is a path's highest saddle, and its barrier counts from the lowest minimum found before it, inside the film. A lowest value is among the few bonds that DFT repeated, and a typical one is a mean over about three near the potential's median. Energies over the free gas include the strain of making room in a cell of fixed volume, which a surface would spare, and which can outweigh the bonds' own energies in a dense film or for a large molecule. At a metal, Y usually ends among several cations, of which M is only one and needn't be the nearest, so a film's different bonds can give much the same products. In a silicate X may have no second Si, so that the reaction there cuts no bridge between two Si. These reactions missed our thin check against measurements: the lowest energies of reaction were about 1.1 eV (530%) too low, the measured ones lay between our lowest and typical ones, and one of three orders was wrong. In small molecules all four functionals put such tops about 0.2 eV (15%) under CCSD(T)'s, so their agreement doesn't bound the error. A typical value is also unsure by about 0.2 eV (11 to 27%), from the choice of bonds. In films with a metal, a harder search moved values by up to 0.4 eV (about half their size), and a large molecule's typical ones by far more."], "members": [{"member": "Si–O", "r²SCAN+rVV10": -1.02, "r²SCAN": -0.88, "rev-vdW-DF2": -0.74, "PBE0-D3(BJ)": -0.88}, {"member": "Si–Si", "r²SCAN+rVV10": -1.98, "r²SCAN": -1.85, "rev-vdW-DF2": -1.62, "PBE0-D3(BJ)": -1.74}], "agreement": {"margin": 0.1, "all methods": {"on_each_member's_sign": {"agree": 2, "disagree": 0}, "on_each_pair's_order": {"agree": 1, "disagree": 0}}, "r²SCAN against r²SCAN+rVV10": {"on_each_member's_sign": {"agree": 2, "disagree": 0}, "on_each_pair's_order": {"agree": 1, "disagree": 0}, "mean_difference": 0.135, "mean_absolute_difference_as_percent_of_the_mean_size": 9.0, "mean_absolute_difference_in_changes_between_members_as_percent_of_their_mean_size": 1.0}, "rev-vdW-DF2 against r²SCAN+rVV10": {"on_each_member's_sign": {"agree": 2, "disagree": 0}, "on_each_pair's_order": {"agree": 1, "disagree": 0}, "mean_difference": 0.32, "mean_absolute_difference_as_percent_of_the_mean_size": 21.3, "mean_absolute_difference_in_changes_between_members_as_percent_of_their_mean_size": 8.3}, "PBE0-D3(BJ) against r²SCAN+rVV10": {"on_each_member's_sign": {"agree": 2, "disagree": 0}, "on_each_pair's_order": {"agree": 1, "disagree": 0}, "mean_difference": 0.19, "mean_absolute_difference_as_percent_of_the_mean_size": 12.7, "mean_absolute_difference_in_changes_between_members_as_percent_of_their_mean_size": 10.4}}}, {"quantity": "a typical top over the free gas, in eV", "methods_and_checks": ["Plane-wave PAW DFT in VASP 6.6.1, at Γ, in periodic amorphous cells with no surface, which a learned potential quenched or annealed and DFT relaxed. The learned potential PET-MAD searched the bonds, and r²SCAN+rVV10 repeated a few. The other methods are single points at its structures. A molecule H–Y splits across a bond M–X, to give M–Y and X–H. It reacts, with no second one to help it, and energies have no zero-point term. A top is a path's highest saddle, and its barrier counts from the lowest minimum found before it, inside the film. A lowest value is among the few bonds that DFT repeated, and a typical one is a mean over about three near the potential's median. Energies over the free gas include the strain of making room in a cell of fixed volume, which a surface would spare, and which can outweigh the bonds' own energies in a dense film or for a large molecule. At a metal, Y usually ends among several cations, of which M is only one and needn't be the nearest, so a film's different bonds can give much the same products. In a silicate X may have no second Si, so that the reaction there cuts no bridge between two Si. These reactions missed our thin check against measurements: the lowest energies of reaction were about 1.1 eV (530%) too low, the measured ones lay between our lowest and typical ones, and one of three orders was wrong. In small molecules all four functionals put such tops about 0.2 eV (15%) under CCSD(T)'s, so their agreement doesn't bound the error. A typical value is also unsure by about 0.2 eV (11 to 27%), from the choice of bonds. In films with a metal, a harder search moved values by up to 0.4 eV (about half their size), and a large molecule's typical ones by far more."], "members": [{"member": "Si–O", "note": "It's over 3 bonds. M and X stay bonded at 3 of them. A doubt at one of them: The path's own end is only 0.13 eV under its top, so the way on to the products' lowest form may pass higher.", "r²SCAN+rVV10": 0.99, "r²SCAN": 1.15, "rev-vdW-DF2": 1.03, "PBE0-D3(BJ)": 1.17}, {"member": "Si–Si", "note": "It's over 3 bonds. The potential found a path of this reaction's own at only 12 of 24 random bonds.", "r²SCAN+rVV10": 1.48, "r²SCAN": 1.63, "rev-vdW-DF2": 1.56, "PBE0-D3(BJ)": 1.76}], "agreement": {"margin": 0.1, "all methods": {"on_each_member's_sign": {"agree": 2, "disagree": 0}, "on_each_pair's_order": {"agree": 1, "disagree": 0}}, "r²SCAN against r²SCAN+rVV10": {"on_each_member's_sign": {"agree": 2, "disagree": 0}, "on_each_pair's_order": {"agree": 1, "disagree": 0}, "mean_difference": 0.155, "mean_absolute_difference_as_percent_of_the_mean_size": 12.6, "mean_absolute_difference_in_changes_between_members_as_percent_of_their_mean_size": 2.0}, "rev-vdW-DF2 against r²SCAN+rVV10": {"on_each_member's_sign": {"agree": 2, "disagree": 0}, "on_each_pair's_order": {"agree": 1, "disagree": 0}, "mean_difference": 0.06, "mean_absolute_difference_as_percent_of_the_mean_size": 4.9, "mean_absolute_difference_in_changes_between_members_as_percent_of_their_mean_size": 8.2}, "PBE0-D3(BJ) against r²SCAN+rVV10": {"on_each_member's_sign": {"agree": 2, "disagree": 0}, "on_each_pair's_order": {"agree": 1, "disagree": 0}, "mean_difference": 0.23, "mean_absolute_difference_as_percent_of_the_mean_size": 18.6, "mean_absolute_difference_in_changes_between_members_as_percent_of_their_mean_size": 20.4}}}, {"quantity": "a typical barrier, in eV", "methods_and_checks": ["Plane-wave PAW DFT in VASP 6.6.1, at Γ, in periodic amorphous cells with no surface, which a learned potential quenched or annealed and DFT relaxed. The learned potential PET-MAD searched the bonds, and r²SCAN+rVV10 repeated a few. The other methods are single points at its structures. A molecule H–Y splits across a bond M–X, to give M–Y and X–H. It reacts, with no second one to help it, and energies have no zero-point term. A top is a path's highest saddle, and its barrier counts from the lowest minimum found before it, inside the film. A lowest value is among the few bonds that DFT repeated, and a typical one is a mean over about three near the potential's median. Energies over the free gas include the strain of making room in a cell of fixed volume, which a surface would spare, and which can outweigh the bonds' own energies in a dense film or for a large molecule. At a metal, Y usually ends among several cations, of which M is only one and needn't be the nearest, so a film's different bonds can give much the same products. In a silicate X may have no second Si, so that the reaction there cuts no bridge between two Si. These reactions missed our thin check against measurements: the lowest energies of reaction were about 1.1 eV (530%) too low, the measured ones lay between our lowest and typical ones, and one of three orders was wrong. In small molecules all four functionals put such tops about 0.2 eV (15%) under CCSD(T)'s, so their agreement doesn't bound the error. A typical value is also unsure by about 0.2 eV (11 to 27%), from the choice of bonds. In films with a metal, a harder search moved values by up to 0.4 eV (about half their size), and a large molecule's typical ones by far more."], "members": [{"member": "Si–O", "note": "It's over 3 bonds. M and X stay bonded at 3 of them. A doubt at one of them: The path's own end is only 0.13 eV under its top, so the way on to the products' lowest form may pass higher.", "r²SCAN+rVV10": 1.46, "r²SCAN": 1.47, "rev-vdW-DF2": 1.38, "PBE0-D3(BJ)": 1.51}, {"member": "Si–Si", "note": "It's over 3 bonds. The potential found a path of this reaction's own at only 12 of 24 random bonds.", "r²SCAN+rVV10": 1.81, "r²SCAN": 1.82, "rev-vdW-DF2": 1.78, "PBE0-D3(BJ)": 1.98}], "agreement": {"margin": 0.1, "all methods": {"on_each_member's_sign": {"agree": 2, "disagree": 0}, "on_each_pair's_order": {"agree": 1, "disagree": 0}}, "r²SCAN against r²SCAN+rVV10": {"on_each_member's_sign": {"agree": 2, "disagree": 0}, "on_each_pair's_order": {"agree": 1, "disagree": 0}, "mean_difference": 0.01, "mean_absolute_difference_as_percent_of_the_mean_size": 0.6, "mean_absolute_difference_in_changes_between_members_as_percent_of_their_mean_size": 0.0}, "rev-vdW-DF2 against r²SCAN+rVV10": {"on_each_member's_sign": {"agree": 2, "disagree": 0}, "on_each_pair's_order": {"agree": 1, "disagree": 0}, "mean_difference": -0.055, "mean_absolute_difference_as_percent_of_the_mean_size": 3.4, "mean_absolute_difference_in_changes_between_members_as_percent_of_their_mean_size": 14.3}, "PBE0-D3(BJ) against r²SCAN+rVV10": {"on_each_member's_sign": {"agree": 2, "disagree": 0}, "on_each_pair's_order": {"agree": 1, "disagree": 0}, "mean_difference": 0.11, "mean_absolute_difference_as_percent_of_the_mean_size": 6.7, "mean_absolute_difference_in_changes_between_members_as_percent_of_their_mean_size": 34.3}}}, {"quantity": "a typical energy of reaction, in eV", "methods_and_checks": ["Plane-wave PAW DFT in VASP 6.6.1, at Γ, in periodic amorphous cells with no surface, which a learned potential quenched or annealed and DFT relaxed. The learned potential PET-MAD searched the bonds, and r²SCAN+rVV10 repeated a few. The other methods are single points at its structures. A molecule H–Y splits across a bond M–X, to give M–Y and X–H. It reacts, with no second one to help it, and energies have no zero-point term. A top is a path's highest saddle, and its barrier counts from the lowest minimum found before it, inside the film. A lowest value is among the few bonds that DFT repeated, and a typical one is a mean over about three near the potential's median. Energies over the free gas include the strain of making room in a cell of fixed volume, which a surface would spare, and which can outweigh the bonds' own energies in a dense film or for a large molecule. At a metal, Y usually ends among several cations, of which M is only one and needn't be the nearest, so a film's different bonds can give much the same products. In a silicate X may have no second Si, so that the reaction there cuts no bridge between two Si. These reactions missed our thin check against measurements: the lowest energies of reaction were about 1.1 eV (530%) too low, the measured ones lay between our lowest and typical ones, and one of three orders was wrong. In small molecules all four functionals put such tops about 0.2 eV (15%) under CCSD(T)'s, so their agreement doesn't bound the error. A typical value is also unsure by about 0.2 eV (11 to 27%), from the choice of bonds. In films with a metal, a harder search moved values by up to 0.4 eV (about half their size), and a large molecule's typical ones by far more."], "members": [{"member": "Si–O", "note": "It's over 3 bonds. M and X stay bonded at 3 of them.", "r²SCAN+rVV10": 0.48, "r²SCAN": 0.63, "rev-vdW-DF2": 0.6, "PBE0-D3(BJ)": 0.64}, {"member": "Si–Si", "note": "It's over 3 bonds. The potential found a path of this reaction's own at only 12 of 24 random bonds.", "r²SCAN+rVV10": -0.95, "r²SCAN": -0.81, "rev-vdW-DF2": -0.68, "PBE0-D3(BJ)": -0.68}], "agreement": {"margin": 0.1, "all methods": {"on_each_member's_sign": {"agree": 2, "disagree": 0}, "on_each_pair's_order": {"agree": 1, "disagree": 0}}, "r²SCAN against r²SCAN+rVV10": {"on_each_member's_sign": {"agree": 2, "disagree": 0}, "on_each_pair's_order": {"agree": 1, "disagree": 0}, "mean_difference": 0.145, "mean_absolute_difference_as_percent_of_the_mean_size": 20.3, "mean_absolute_difference_in_changes_between_members_as_percent_of_their_mean_size": 0.7}, "rev-vdW-DF2 against r²SCAN+rVV10": {"on_each_member's_sign": {"agree": 2, "disagree": 0}, "on_each_pair's_order": {"agree": 1, "disagree": 0}, "mean_difference": 0.195, "mean_absolute_difference_as_percent_of_the_mean_size": 27.3, "mean_absolute_difference_in_changes_between_members_as_percent_of_their_mean_size": 10.5}, "PBE0-D3(BJ) against r²SCAN+rVV10": {"on_each_member's_sign": {"agree": 2, "disagree": 0}, "on_each_pair's_order": {"agree": 1, "disagree": 0}, "mean_difference": 0.215, "mean_absolute_difference_as_percent_of_the_mean_size": 30.1, "mean_absolute_difference_in_changes_between_members_as_percent_of_their_mean_size": 7.7}}}]}